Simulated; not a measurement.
{"formula": "KInS2", "space_group": "C2/c", "property": "relaxed structure and ground state", "method": {"name": "r²SCANh", "program": "dft", "in_general": "The crystal is relaxed with density functional theory in a plane-wave PAW code, using r²SCANh, a hybrid of r²SCAN with a tenth of exact exchange, with spin. DFT starts from a learned potential's guess (PET-MAD or PET-OMat) where that lies near the starting structure, and from the starting structure too where the guess goes far. A few collinear magnetic orders are tried wherever a moment survives, and the relaxation keeps the starting symmetry unless such an order lowers it. All this is at 0 K, for perfectly ordered crystals, without zero-point energy, spin–orbit coupling, a Hubbard U or long-range dispersion forces. Here r²SCAN relaxes each crystal first and searches its magnetic orders. r²SCANh then relaxes it again on a coarser k-mesh, and its energy is corrected to the usual mesh by the change that r²SCAN shows between the two. That leaves an error of about 2 meV per atom in an insulator, and up to 20 in a metal. Where both functionals give a crystal no moments and a gap of over 0.15 eV, and r²SCAN shows that the coarser mesh displaces its structure, that is corrected in the same way."}, "values": {"volume_Å3_per_atom": 28.28, "density_g_per_cm3": 3.2, "formation_energy_eV_per_atom": -1.191, "band_gap_eV": 3.29, "least_direct_gap_eV": 3.29, "magnetic_order": "none"}, "structure": {"cell": {"a": 11.062, "b": 11.06, "c": 15.067, "beta": 100.94}, "sites": [["K", "8f", 0.0364, 0.1906, 0.3826], ["K", "8f", 0.2127, 0.4436, 0.1182], ["In", "8f", 0.1003, 0.187, 0.6555], ["In", "8f", 0.1481, 0.4351, 0.8461], ["S", "4e", 0, 0.4305, 0.25], ["S", "4e", 0, 0.9477, 0.25], ["S", "8f", 0.0454, 0.3148, 0.947], ["S", "8f", 0.2019, 0.0636, 0.555], ["S", "8f", 0.2407, 0.1903, 0.2472]], "relaxed_in": "r²SCANh", "starting_structure": "a measured one from the Crystallography Open Database", "before_relaxation": {"space_group": "C2/c", "cell": {"a": 11.003, "b": 10.995, "c": 15.021, "beta": 100.6}, "sites": [["K", "8f", 0.0342, 0.1874, 0.384], ["K", "8f", 0.2168, 0.4382, 0.1165], ["In", "8f", 0.1004, 0.1885, 0.6552], ["In", "8f", 0.1478, 0.4361, 0.8448], ["S", "4e", 0, 0.4284, 0.25], ["S", "4e", 0, 0.9487, 0.25], ["S", "8f", 0.0485, 0.3129, 0.9464], ["S", "8f", 0.2017, 0.0643, 0.5557], ["S", "8f", 0.2403, 0.1879, 0.2494]]}}, "measured": ["Measured at an unlisted temperature: a = 11.003 Å, b = 10.995 Å, c = 15.021 Å and β = 100.60° (Eisenmann and Hofmann, Zeitschrift für Kristallographie 195, 318, 1991; COD 8104474). The relaxed volume is 1.3% larger. In the measured cell, the relaxed fractional coordinates put every atom within 0.09 Å of its measured place."], "notes_on_the_results": {"notes": ["Relaxed KInS₂: space group C2/c, 32 atoms in the primitive cell, 28.28 Å³ per atom, 3.20 g/cm³", "Neighbours: K1 has 7 S (6 at 3.19 to 3.33 and 1 at 3.95 Å) and 3 K (1 at 3.90, 1 at 3.92 and 1 at 3.93 Å) [1 more S at 4.08 Å]. K2 has 7 S (6 at 3.21 to 3.41 and 1 at 3.90 Å), 3 In (1 at 3.88, 1 at 3.91 and 1 at 4.03 Å) and 2 K at 3.90 and 3.93 Å [1 more S at 4.16 Å]. In1 and In2 have 4 S at 2.45 to 2.47 Å [InS₄ tetrahedron, angles 105 to 113°]. S1, S2 and S5 have 2 In at 2.46 to 2.47 Å (106° apart) and 4 K at 3.30 to 3.41 Å. S3 and S4 have 2 In at 2.45 to 2.46 Å (104 to 106° apart) and 3 K (2 at 3.19 to 3.23 and 1 at 3.90 to 3.95 Å). The shortest In–In distance is 3.88 Å.", "Formation energy: −1.191 eV per atom, from bcc K (space group Im-3m), tetragonal In (space group I4/mmm) and orthorhombic S₈ (space group Fddd).", "Magnetism: no moments.", "r²SCAN had relaxed the crystal to 28.41 Å³ per atom.", "Band gap (r²SCANh): 3.29 eV, direct, at Γ. The valence bands are as high at a point near k = (0.13, 0.13, −0.04), to within 0.01 eV. On this structure r²SCAN's gap is 2.69 eV, and direct. Here k is in the reciprocal axes of the conventional cell."]}, "run_times": {"this_calculation": ["The learned potential PET-MAD, first guess at the structure, which DFT may not use (32 atoms): 13 s on 4 vCPUs (AMD EPYC).", "r²SCAN single point, 3 runs (32 atoms): from 9 s (12 k-points, spin-polarised) to 13 s (48 k-points) on 16 vCPUs (AMD EPYC), summing to 33 s.", "r²SCAN single point (32 atoms, 9 k-points): 16 s on 4 vCPUs (Intel Xeon).", "r²SCAN relaxation (32 atoms, 12 k-points, 7 steps): 13 s on 16 vCPUs (AMD EPYC).", "r²SCANh relaxation (32 atoms, 9 k-points, 4 steps): 36 s on 32 vCPUs (AMD EPYC).", "r²SCAN single point with band energies, 5 runs (32 atoms, 12 k-points): from 7 s (bands at 8 k-points) to 30 s (bands at 42 k-points) on 16 vCPUs, summing to 68 s.", "r²SCANh single point with band energies (32 atoms, 12 k-points, bands at 1 k-point): 32 s on 32 vCPUs (AMD EPYC).", "Together these used 69 vCPU-minutes."]}}